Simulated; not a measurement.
{"formula": "C6H4LiNO3", "space_group": "C2/c", "property": "refractive index and optical absorption", "method": {"name": "r²SCAN+rVV10 by independent particles, moved to HSE06's gap, without excitons, local fields, phonons or spin–orbit coupling", "program": "dft", "known_error": "In our tests on 54 crystals with direct gaps over 1.2 eV, it missed the refractive index measured below the gap by 3% on average, while Abbe numbers were about a quarter too high, and absorption near the edge was often only half the measured."}, "notes": ["Local fields, which are strong in a molecule or a molecular ion, would lower the index most along its bonds, and can halve the birefringence, though they hardly changed a carbonate's.", "The onsets share the error of HSE06's gap. In our tests on 150 semiconductors to which it gave 1 to 4 eV, HSE06 missed the measured gap by 0.3 eV on average, and was up to about 1 eV too narrow in ionic ones.", "The remaining notes are on the crystal's structure and ground state.", "The gap in r²SCAN+rVV10 is typically 20 to 30% too narrow, by our tests."], "structure": {"cell": {"a": 15.767, "b": 8.467, "c": 10.759, "beta": 123.04}, "sites": [["Li", "8f", 0.052, 0.0649, 0.4436], ["C", "8f", 0.0779, 0.328, 0.9926], ["C", "8f", 0.1191, 0.3803, 0.2341], ["C", "8f", 0.1503, 0.0299, 0.7785], ["C", "8f", 0.1737, 0.3709, 0.0323], ["C", "8f", 0.2155, 0.4234, 0.2769], ["C", "8f", 0.2449, 0.4209, 0.1761], ["O", "8f", 0.0398, 0.2931, 0.4463], ["O", "8f", 0.0867, 0.005, 0.6422], ["O", "8f", 0.1329, 0.0168, 0.8785], ["N", "8f", 0.0509, 0.3342, 0.0924], ["H", "8f", 0.0192, 0.2849, 0.8845], ["H", "8f", 0.0917, 0.3744, 0.3072], ["H", "8f", 0.1932, 0.3635, 0.9505], ["H", "8f", 0.2324, 0.0405, 0.6091]], "relaxed_in": "r²SCAN+rVV10", "starting_structure": "a measured one from the Crystallography Open Database"}, "values": {"refractive_index_at_long_wavelengths": 1.79, "electronic_permittivity": 3.22, "refractive_index_at_589_nm": 1.87, "refractive_index_at_589_nm_by_polarisation": {"along b": 1.53, "at 21° from c": 1.87, "at 12° from a": 2.15}, "birefringence_at_long_wavelengths": 0.511, "birefringence_at_589_nm": 0.616, "abbe_number": 14, "onset_of_direct_absorption_at_1_per_μm_eV": 3.94, "onset_above_band_gap_eV": 0.08, "onset_of_direct_absorption_at_10_per_μm_eV": 3.95, "direct_absorption_at_589_nm_per_μm": 0, "efficiency_of_an_ideal_solar_cell_0.5_μm_thick_by_direct_absorption_percent": 0.1}, "ground_state": {"method": "r²SCAN+rVV10", "program": "dft", "energy_above_hull_meV_per_atom": 313, "magnetic_order": "none"}, "notes_on_the_results": {"notes": ["Every transition is moved up by 0.84 eV, which makes the least direct gap 3.94 eV, as in HSE06. The band gap in HSE06 is 3.86 eV, and without phonons nothing is absorbed between the two.", "The transition across r²SCAN+rVV10's least direct gap, at Γ, is allowed: its Kane energy 2|p|²/m is 1.16 eV, as a mean over polarisations. That is summed over the 2 transitions within about 0.03 eV of the lowest.", "The polarisations' onsets lie close together: their spread, from where one reaches 1 per μm to where all do, is 0.05 eV.", "Up to 11 eV, the mean ε₂, smoothed by 0.1 eV, has 6 peaks, of which the lowest in energy and the most prominent are 6.9 at 4.3 eV, 3.3 at 5.4 eV, 2.3 at 6.0 eV and 1.5 at 8.3 eV."]}, "run_times": {"this_property": ["HSE06 single point with band energies (60 atoms, 12 k-points, bands at 6 k-points): 67 s on 16 vCPUs (AMD EPYC).", "r²SCAN+rVV10 single point with independent-particle optics, 2 runs (60 atoms, 36 k-points): 39 s (1 k-point for the optics, 84 empty bands) and 17 min (146 empty bands, k·p interpolation between the k-points) on 16 vCPUs (AMD EPYC).", "Together these used 5.1 vCPU-hours."]}}